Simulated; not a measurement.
{"formula": "Ba3Al(BO3)3", "space_group": "R-3", "property": "band gap", "method": {"name": "HSE06, without phonons or spin–orbit coupling, but for the values that name the coupling", "program": "dft"}, "notes": ["Coordinates of k are in the reciprocal axes of the conventional cell."], "values": {"band_gap_eV": 6.34, "gap_type": "indirect", "valence_top_at": "zone-boundary point k = (0, 1, 0.5)", "conduction_bottom_at": "Γ", "least_direct_gap_eV": 6.48, "least_direct_gap_at": "Γ", "band_gap_with_spin_orbit_eV": 6.32}, "structure": {"cell": {"a": 12.593, "c": 9.005}, "sites": [["Ba", "18f", 0.0377, 0.4717, 0.3012], ["Al", "3a", 0, 0, 0], ["Al", "3b", 0, 0, 0.5], ["B", "18f", 0.051, 0.173, 0.2333], ["O", "18f", 0.0153, 0.2562, 0.1935], ["O", "18f", 0.0268, 0.8914, 0.1315], ["O", "18f", 0.044, 0.1422, 0.3821]], "relaxed_in": "r²SCAN", "starting_structure": "a guess, made by putting other elements into another crystal's structure, and relaxing or resizing it with learned potentials"}, "ground_state": {"method": "r²SCAN", "program": "dft", "energy_above_hull_meV_per_atom": 2, "band_gap_eV": 5.27, "magnetic_order": "none"}, "notes_on_the_results": {"notes": ["The gap with spin–orbit coupling is HSE06's, less the 0.02 eV that the coupling takes from the gap in r²SCAN on this structure."], "on_the_method": {"known_error": "In our tests on 19 crystals other than halides to which it gave over 6 eV, HSE06 missed the measured gap, mostly an edge of absorption, by 0.65 eV on average, and was usually too narrow."}}, "run_times": {"this_property": ["HSE06 single point with band energies (32 atoms, 3×3×3 k-mesh, bands at 3 k-points): 38 s on 16 vCPUs (AMD EPYC).", "r²SCAN+SOC single point with band energies (32 atoms, 3×3×3 k-mesh, with a search for the band edges over many further k-points): 20 s on 16 vCPUs (AMD EPYC).", "Together these used 15 vCPU-minutes.", "Of these, the runs added for a study of the band edges with spin–orbit coupling (methods run: r²SCAN+SOC) used 5.3 vCPU-minutes.", "A calculation may also rest on runs that weren't added for it."]}}